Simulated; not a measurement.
{"property": "binding of a point defect to a dislocation", "host": "SiC", "host_structure": "zinc-blende", "dislocation": "90° Shockley partial", "burgers_vector": "1/6⟨112⟩, 1.78 Å long", "line": "⟨110⟩", "glide_plane": "{111}", "core": "C core", "form": "glide set, with the double-period reconstruction", "defect": "N in place of C", "series": ["Substitutes for C, and its vacancy, at the 90° Shockley partial (C core; double period) in 3C-SiC, by defect", "N in place of C at the dislocations of 3C-SiC, by dislocation"], "definition": "The defect's energy in the perfect crystal less that at its best place found at the core, each over the same cell without it, so that a positive value means attraction. The defect is defined by the atoms added and removed, and may take any shape. The main value has the Fermi level at the middle of each method's own gap, and on each side the charge that HSE06 makes stable there, among those found. The cores' own bands keep their filling.", "cell": "A periodic cell of 576 atoms, 12.3 Å long along the line, has two straight dislocations of opposite sign, joined by a ribbon of intrinsic stacking fault. Each lies 15 Å from the nearest other, and the cell was strained to cancel its mean stress, except along the line. The two cores are chemically unlike. One dislocation takes the defect.", "method": "Plane-wave PAW DFT in our DFT code, at 0 K, with no vibrations or spin–orbit coupling. Every run has a cutoff of 330 eV (the middle of its fade, and below the program's default for many elements) and Gaussian smearing of 0.01 eV. r²SCAN relaxed the structures, at its own lattice. The values in HSE06 and a dielectric-dependent r²SCAN hybrid (15.3% exact exchange, which is 1/ε∞ in r²SCAN) are single points on those. Each supercell's energy follows our DFT code's search for lower electronic states, magnetic ones included. The reference is a perfect supercell of 576 atoms with the same length along the line. Forces are under 0.02 eV/Å, at the k-point (¼, ¼, ¼). Charged cells have Kumagai and Oba's correction, with r²SCAN's static permittivity (a mean of 9.8), and the two cells are aligned by the potential at the atoms farthest from the cores. A charge counts only where our own test finds its carriers bound to the defect, and not spread through the cell or along a core. A carrier that only a hybrid's own relaxation would trap is missed.", "search": "At the core the learned potential PET-MAD made 66 relaxations, from unlike sites and from random leaps. At each charge of the main search another learned potential relaxed 45 starts. DFT relaxed 23 structures: the lowest of those and some sites picked for their strain or bonding, and at other charges its own lowest and some with a bond opened. The perfect crystal was searched likewise, with 3 in DFT.", "known_errors": "This kind of calculation missed its small check against measurements. In Si, r²SCAN binds neutral O 44% and neutral B 90% more strongly than measured, and neutral Au 53% more weakly, though measurements average over sites. A weaker check of sites, mostly against images of nitride alloys, passed with 9 of 10: in eight cases in GaN, AlN and diamond (four from one experiment) r²SCAN puts the solute on the observed side of the core, as its size alone would, and in GaN it picks the dislocation that gathers more Al, but not the one that gathers more Mg. Binding energies in other hosts, and the charge levels, are unchecked. In 15 repeats, a cell with 1.8 times the atoms changed r²SCAN's binding by 0.025 eV (3%) on average, and by up to 0.08 eV (20%) for a charged dopant in GaAs. In 5, a longer line changed it by 0.016 eV (1%) on average. In 29 random cases, two searches from different seeds, one twice as wide and neither with exchanges of atoms, gave main values within 0.05 eV in 25. For a vacancy and an interstitial in SiC they differed by 0.6 and 0.7 eV (19 and 66%). In 6 cases the energy at some charge differed by over 0.1 eV, so the other charges and the levels are less sure. On 67 bindings in 14 semiconductors, r²SCAN in VASP differed by 0.024 eV (2%) on average, and at most by 0.18 eV (43%), for Cu in InP. That leaves out five in which VASP ended in another spin state, and those in which it gave no value. In 58 tests of r²SCAN, PBEsol and RPBE on small cells, these settings gave forces within 0.5% of those at 600 eV with the default cores.", "charge": {"at_the_core": 1, "in_the_perfect_crystal": 1}, "binding_energy_eV": {"r²SCAN": 0.46, "HSE06": 0.48, "dielectric-dependent r²SCAN hybrid": 0.48}, "agreement": "All find attraction. They span 0.02 eV, or 4% of their mean size.", "second_code": {"about": "r²SCAN single points on the same structures and k-points, in VASP at 520 eV with its own PAW files and from the same starting moments, with the charge +1 on both sides.", "binding_eV": {"VASP": 0.47, "our DFT code": 0.46}}, "by_charge": {"+1": {"r²SCAN at the core": "4 Si at 1.82–1.90 Å, 0.0 μB", "r²SCAN in the perfect crystal": "4 Si at 1.91 Å, 0.0 μB", "binding_eV": {"r²SCAN": 0.46, "HSE06": 0.48}}, "0": {"r²SCAN at the core": "3 Si at 1.76–1.77 Å, 1.0 μB", "r²SCAN in the perfect crystal": "leaves electrons in a band"}, "−1": {"r²SCAN at the core": "3 Si at 1.73–1.76 Å, 0.0 μB", "r²SCAN in the perfect crystal": "leaves electrons in a band"}, "−3": {"r²SCAN at the core": "leaves electrons in a band", "r²SCAN in the perfect crystal": "not calculated"}}, "charge_levels": {"about": "Transitions between the charges that count, in eV above the perfect crystal's valence edge, so with no shallow, hydrogen-like ones. HSE06 has only the charges that r²SCAN makes stable in or near its gap, at the core or in the crystal. The core's are given only within the window in which the clean core stays neutral, as judged by the clean array's bands and by opening a bond to trap two carriers.", "r²SCAN": {"crystal's_gap": 1.72, "in_the_perfect_crystal": "none found", "window": [0.52, 1.72], "at_the_core": {"+1/0": 1.24, "0/−1": 1.52}, "binding_eV_with_the_Fermi_level_at_the_window's_ends": [0.46, 1.14]}, "HSE06": {"crystal's_gap": 2.23, "in_the_perfect_crystal": "none found", "window": [0.55, 2.23], "at_the_core": {"+1/0": 1.9, "0/−1": 1.9}, "binding_eV_with_the_Fermi_level_at_the_window's_ends": [0.48, 1.14]}}, "by_place": {"about": "r²SCAN's binding at each unlike place that it relaxed, with the charge +1 there and in the perfect crystal. It leaves out 1 where the defect didn't hold that charge or the other dislocation changed, which may be lower.", "columns": ["x from the core's middle (Å)", "y", "the clean site's volume (% over the crystal's)", "nearest atoms", "binding (eV)"], "rows": [[-1.7, -2.6, -8.1, "4 Si at 1.82–1.90 Å", 0.46], [0.9, -2.6, -6.3, "4 Si at 1.84–1.98 Å", 0.29], [0.9, -2.6, -6.6, "4 Si at 1.83–1.92 Å", 0.28], [-7.1, 7.6, 0.3, "4 Si at 1.91–1.92 Å", -0.02, "between the dislocations"], [0.2, 2.5, 7.3, "4 Si at 1.91–2.03 Å", -0.23], [-2.4, -0.1, -2.4, "3 Si at 1.78–1.80 Å", -0.48], [0.6, -0.1, -5.6, "1 C + 3 Si at 1.72–2.01 Å", -0.76]]}, "structures_in_r²SCAN": {"about": "Of the main states. Atoms are given in Å from the guest, with z along the line, and at the core y normal to {111}. The crystal's nearest neighbours are 1.89 Å apart. A Löwdin charge depends on its basis, and suits only a comparison of the two places.", "clean_core": {"period_ang": 6.16, "in_6.16_ang_of_line": {"rings_of_3_4_5_or_7_atoms": {"5": 4, "7": 8}, "atoms_without_their_four_usual_neighbours": {"C bonded to 1 C and 3 Si": 4}}, "shortest_and_longest_bonds_ang": {"Si–C": [1.82, 2.01], "C–C": [1.68, 1.69]}, "least_and_greatest_bond_angle_deg": [92, 136]}, "at_the_core": {"ang_from_the_core's_middle": 3.1, "side": "the extra half-plane's (compressed)", "clean_site's_Voronoi_volume_percent_over_the_crystal's": -8.1, "clean_site's_neighbours": {"Si": 4}, "electron's_potential_energy_at_the_clean_site_over_the_far_atoms'_eV": 0.41, "nearest_atoms": "4 Si at 1.82–1.90 Å", "ang_off_its_site": 0.02, "host_atoms_that_moved_over_0.3_bonds": 0, "Lowdin_charge_e": -0.88, "moment_added_to_the_cell_muB": 0.0, "charge_correction_eV": 0.1, "atoms": ["N 0.00 0.00 0.00", "Si 1.68 0.68 0.17", "Si -0.02 -1.84 0.00", "Si -0.79 0.70 1.53", "Si -0.77 0.76 -1.57", "C 1.15 2.48 0.62", "C -0.39 2.49 1.28", "C 2.55 0.03 -1.38", "C -2.53 0.12 1.51", "C -2.52 0.14 -1.55", "C -1.77 -2.38 -0.01", "C 0.85 -2.39 1.54", "C 0.85 -2.41 -1.53", "C 2.57 0.04 1.63", "C 0.07 0.11 -3.06", "C 0.07 0.11 3.07", "C -0.51 2.62 -1.60"]}, "in_the_perfect_crystal": {"nearest_atoms": "4 Si at 1.91 Å", "ang_off_its_site": 0.0, "host_atoms_that_moved_over_0.3_bonds": 0, "Lowdin_charge_e": -0.86, "moment_added_to_the_cell_muB": 0.0, "charge_correction_eV": 0.1, "atoms": ["N 0.00 0.00 0.00", "Si 0.00 -1.91 0.00", "Si 1.80 0.64 0.00", "Si -0.90 0.64 1.56", "Si -0.90 0.64 -1.56", "C -0.88 2.50 -1.53", "C 0.88 -2.50 -1.53", "C 0.88 -2.50 1.53", "C -0.88 2.50 1.53", "C 2.65 0.00 1.53", "C -2.65 0.00 1.53", "C 2.65 0.00 -1.53", "C -2.65 0.00 -1.53", "C 1.76 2.50 0.00", "C -1.77 -2.50 0.00", "C 0.00 0.00 3.06", "C 0.00 0.00 -3.06"]}}, "run_times": ["r²SCAN relaxation of the host alone in the dipole's cell, with a search for lower electronic states, in our DFT code (576 atoms): 19 s on one H100.", "a search of a defect's sites and shapes, with the learned potential PET-MAD, 2 runs (576 atoms): 288 to 328 s each on 16 vCPUs (AMD EPYC).", "r²SCAN relaxation of the defect in the dipole's cell, with a search for lower electronic states, in our DFT code, 23 runs (576 atoms): 18 to 66 s each on one H100.", "relaxations with a learned potential, and not DFT, 7 runs (576 atoms): 4 to 16 s each on one shared H100.", "r²SCAN relaxation of the host after the guest has left, in the dipole's cell, with a search for lower electronic states, in our DFT code, 2 runs (576 atoms): 19 to 20 s each on one H100.", "HSE06 single point of the defect in the dipole's cell, with a search for lower electronic states, in our DFT code, 3 runs (576 atoms): 30 to 44 s each on one H100.", "HSE06 single point of the host alone in the dipole's cell, with a search for lower electronic states, in our DFT code (576 atoms): 29 s on one H100.", "r²SCAN relaxation of carriers that the clean core traps, in the dipole's cell, with a search for lower electronic states, in our DFT code, 2 runs (576 atoms): 24 to 63 s each on one H100.", "dielectric-dependent r²SCAN hybrid single point of the defect in the dipole's cell, with a search for lower electronic states, in our DFT code (576 atoms): 40 s on one H100.", "dielectric-dependent r²SCAN hybrid single point of the host alone in the dipole's cell, with a search for lower electronic states, in our DFT code (576 atoms): 43 s on one H100.", "r²SCAN relaxation of the host alone in the perfect supercell, with a search for lower electronic states, in our DFT code (576 atoms): 245 s on 16 vCPUs (AMD EPYC).", "r²SCAN relaxation of the defect in the perfect supercell, with a search for lower electronic states, in our DFT code, 3 runs (576 atoms): 257 to 796 s each on 16 vCPUs (AMD EPYC).", "HSE06 single point of the defect in the perfect supercell, with a search for lower electronic states, in our DFT code (576 atoms): 30 s on one H200.", "HSE06 single point of the host alone in the perfect supercell, with a search for lower electronic states, in our DFT code (576 atoms): 29 s on one H200.", "dielectric-dependent r²SCAN hybrid single point of the defect in the perfect supercell, with a search for lower electronic states, in our DFT code (576 atoms): 43 s on one H200.", "dielectric-dependent r²SCAN hybrid single point of the host alone in the perfect supercell, with a search for lower electronic states, in our DFT code (576 atoms): 36 s on one H200."]}